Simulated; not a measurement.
{"series": "Crystals of M(C6H4N)(C5H5) (C6H4N is [N-]=C=C1C=CC=C1; C5H5 is c1cc[cH-]c1)", "what_changes": "the metal M, or the crystal's form", "about": "These values are gathered from the members' own records, and the series may have further members that aren't given here. A pair of members is compared in the methods that have both. The methods disagree on it if two put it in opposite orders, each by more than any stated margin, and it's otherwise too close to tell if one is within that margin. Signs are counted likewise. A percentage is null where the mean size is within the margin. Agreement between methods doesn't show that they're right.", "quantities": [{"quantity": "the static energy of sublimation, in kJ/mol", "methods_and_checks": ["Plane-wave PAW DFT in VASP 6.6.1, at 520 eV, without spin–orbit coupling. rev-vdW-DF2 relaxed the crystal, with its cell and in its starting symmetry unless a mode at Γ proved clearly unstable, and the free molecule. r²SCAN-D4, r²SCAN+rVV10 and, in all but the dearest crystals, PBE0-D4 are single points on those structures. The compound is taken to stay this crystal and to evaporate whole: melting, other crystal forms, the loss of a ligand and decomposition weren't calculated, so a value doesn't show that it can be sublimed. In a check against measurements, rev-vdW-DF2 met our marks for enthalpies and temperatures, but missed our mark for changes between like compounds. They're mostly halides, carbonyls, cyclopentadienyls and β-diketonates, with no amide or alkoxide. Some vibrations, single points and gases' shapes were redone after its first scores. On 69 measured crystals the enthalpy's mean error was 13% in rev-vdW-DF2, 13% in r²SCAN-D4, 19% in r²SCAN+rVV10 and 11% in PBE0-D4, with biases of +8%, +3%, +17% and +3%. Part of that is the measurements', as two of one compound differ by 13% on average, in the 39 that have several. In rev-vdW-DF2 the change between 92 like pairs was off by 14 kJ/mol (81% of its mean size), with the right sign in 40 of the 53 changes of 10 kJ/mol or more. On 29, the kelvins at which a measured pressure is reached were off by 8%, 12%, 8% and 12%, in that order of methods, and the pressures by a mean 1.0, 1.6, 1.0 and 1.7 powers of ten. For the 16 metal-organics, hypothetical packings included, log10 of the calculated pressure over the measured one averaged +1.2, +1.9, +0.1 and +2.4, and 9 M(acac)3's entropies of sublimation were 12 to 20% too high, which r²SCAN+rVV10's high enthalpies offset. Hypothetical packings were off by 24% in 25 enthalpies and 15% in 6 temperatures, in rev-vdW-DF2. The worst temperature, ZrBr4's, was off by -44%."], "members": [{"member": "Fe(C6H4N)(C5H5) in P2_12_12_1, COD 4073193", "rev-vdW-DF2": 101.5, "r²SCAN-D4": 93.9, "r²SCAN+rVV10": 106.4, "PBE0-D4": 92.9}, {"member": "Ru(C6H4N)(C5H5) in P2_12_12_1, hypothetical, packed as its analogue in COD 4073193", "rev-vdW-DF2": 105.5, "r²SCAN-D4": 98.0, "r²SCAN+rVV10": 111.4, "PBE0-D4": 97.0}], "agreement": {"margin": 2.0, "all methods": {"on_each_member's_sign": {"agree": 2, "disagree": 0}, "on_each_pair's_order": {"agree": 1, "disagree": 0}}, "r²SCAN-D4 against rev-vdW-DF2": {"on_each_member's_sign": {"agree": 2, "disagree": 0}, "on_each_pair's_order": {"agree": 1, "disagree": 0}, "mean_difference": -7.55, "mean_absolute_difference_as_percent_of_the_mean_size": 7.3, "mean_absolute_difference_in_changes_between_members_as_percent_of_their_mean_size": 2.5}, "r²SCAN+rVV10 against rev-vdW-DF2": {"on_each_member's_sign": {"agree": 2, "disagree": 0}, "on_each_pair's_order": {"agree": 1, "disagree": 0}, "mean_difference": 5.4, "mean_absolute_difference_as_percent_of_the_mean_size": 5.2, "mean_absolute_difference_in_changes_between_members_as_percent_of_their_mean_size": 25.0}, "PBE0-D4 against rev-vdW-DF2": {"on_each_member's_sign": {"agree": 2, "disagree": 0}, "on_each_pair's_order": {"agree": 1, "disagree": 0}, "mean_difference": -8.55, "mean_absolute_difference_as_percent_of_the_mean_size": 8.3, "mean_absolute_difference_in_changes_between_members_as_percent_of_their_mean_size": 2.5}}}, {"quantity": "the temperature at which the crystal's vapour pressure is 133 Pa, in K", "methods_and_checks": ["Plane-wave PAW DFT in VASP 6.6.1, at 520 eV, without spin–orbit coupling. rev-vdW-DF2 relaxed the crystal, with its cell and in its starting symmetry unless a mode at Γ proved clearly unstable, and the free molecule. r²SCAN-D4, r²SCAN+rVV10 and, in all but the dearest crystals, PBE0-D4 are single points on those structures. The compound is taken to stay this crystal and to evaporate whole: melting, other crystal forms, the loss of a ligand and decomposition weren't calculated, so a value doesn't show that it can be sublimed. Every method shares rev-vdW-DF2's harmonic vibrations. The crystal has no thermal expansion or disorder, which overstates the entropy of sublimation and the pressure. The gas is ideal, with one conformer and any mirror image. Above its melting point the real pressure is the liquid's, which is lower. In a check against measurements, rev-vdW-DF2 met our marks for enthalpies and temperatures, but missed our mark for changes between like compounds. They're mostly halides, carbonyls, cyclopentadienyls and β-diketonates, with no amide or alkoxide. Some vibrations, single points and gases' shapes were redone after its first scores. On 69 measured crystals the enthalpy's mean error was 13% in rev-vdW-DF2, 13% in r²SCAN-D4, 19% in r²SCAN+rVV10 and 11% in PBE0-D4, with biases of +8%, +3%, +17% and +3%. Part of that is the measurements', as two of one compound differ by 13% on average, in the 39 that have several. In rev-vdW-DF2 the change between 92 like pairs was off by 14 kJ/mol (81% of its mean size), with the right sign in 40 of the 53 changes of 10 kJ/mol or more. On 29, the kelvins at which a measured pressure is reached were off by 8%, 12%, 8% and 12%, in that order of methods, and the pressures by a mean 1.0, 1.6, 1.0 and 1.7 powers of ten. For the 16 metal-organics, hypothetical packings included, log10 of the calculated pressure over the measured one averaged +1.2, +1.9, +0.1 and +2.4, and 9 M(acac)3's entropies of sublimation were 12 to 20% too high, which r²SCAN+rVV10's high enthalpies offset. Hypothetical packings were off by 24% in 25 enthalpies and 15% in 6 temperatures, in rev-vdW-DF2. The worst temperature, ZrBr4's, was off by -44%."], "members": [{"member": "Fe(C6H4N)(C5H5) in P2_12_12_1, COD 4073193", "rev-vdW-DF2": 375.0, "r²SCAN-D4": 345.0, "r²SCAN+rVV10": 394.0, "PBE0-D4": 341.0}, {"member": "Ru(C6H4N)(C5H5) in P2_12_12_1, hypothetical, packed as its analogue in COD 4073193", "rev-vdW-DF2": 383.0, "r²SCAN-D4": 354.0, "r²SCAN+rVV10": 406.0, "PBE0-D4": 350.0}], "agreement": {"margin": 5.0, "all methods": {"on_each_member's_sign": {"agree": 2, "disagree": 0}, "on_each_pair's_order": {"agree": 1, "disagree": 0}}, "r²SCAN-D4 against rev-vdW-DF2": {"on_each_member's_sign": {"agree": 2, "disagree": 0}, "on_each_pair's_order": {"agree": 1, "disagree": 0}, "mean_difference": -29.5, "mean_absolute_difference_as_percent_of_the_mean_size": 7.8, "mean_absolute_difference_in_changes_between_members_as_percent_of_their_mean_size": 12.5}, "r²SCAN+rVV10 against rev-vdW-DF2": {"on_each_member's_sign": {"agree": 2, "disagree": 0}, "on_each_pair's_order": {"agree": 1, "disagree": 0}, "mean_difference": 21.0, "mean_absolute_difference_as_percent_of_the_mean_size": 5.5, "mean_absolute_difference_in_changes_between_members_as_percent_of_their_mean_size": 50.0}, "PBE0-D4 against rev-vdW-DF2": {"on_each_member's_sign": {"agree": 2, "disagree": 0}, "on_each_pair's_order": {"agree": 1, "disagree": 0}, "mean_difference": -33.5, "mean_absolute_difference_as_percent_of_the_mean_size": 8.8, "mean_absolute_difference_in_changes_between_members_as_percent_of_their_mean_size": 12.5}}}]}